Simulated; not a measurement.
{"formula": "Ba2GeS4", "space_group": "Pnma", "property": "band gap under pressure", "method": {"name": "r²SCAN+rVV10, from cells of slightly less and more volume with the shape and atoms relaxed, at 0 K", "program": "dft", "known_error": "In our tests of r²SCAN on nine mostly stiff crystals without moments, the gap's dE/d ln V was on average 1.0 eV from the measured one and its dE/dP 7 meV per GPa, though a soft crystal's error per GPa can be many times that."}, "notes": ["The remaining notes are on the crystal's structure and ground state.", "A real form can lie above another if it is made at high pressure or temperature. DFT can also misrank two forms, as r²SCAN puts rutile above anatase, and hcp Co above bcc.", "The gap in r²SCAN+rVV10 is typically 20 to 30% too narrow, by our tests."], "caution": "Some of these results are doubtful; see the notes after them.", "structure": {"cell": {"a": 8.963, "b": 6.831, "c": 12.279}, "sites": [["Ba", "4c", 0.0186, 0.25, 0.1704], ["Ba", "4c", 0.3738, 0.25, 0.9179], ["Ge", "4c", 0.2725, 0.25, 0.5754], ["S", "4c", 0.0161, 0.25, 0.9048], ["S", "4c", 0.1877, 0.25, 0.4062], ["S", "8d", 0.1743, 0.5131, 0.6471]], "relaxed_in": "r²SCAN+rVV10", "starting_structure": "a measured one from the Crystallography Open Database"}, "values": {"gap_slope_with_pressure_meV_per_GPa": -11.1, "gap_slope_with_log_volume_eV": 0.41, "least_direct_gap_slope_with_log_volume_eV": 0.41, "hydrostatic_bulk_modulus_GPa": 36.8}, "ground_state": {"method": "r²SCAN+rVV10", "program": "dft", "energy_above_hull_meV_per_atom": 15, "band_gap_eV": 2.74, "magnetic_order": "none"}, "notes_on_the_results": {"notes": ["With 2% less and more volume (steps of 0.02 in ln V), and the shape and atoms relaxed, the pressure changes by +0.78 and −0.69 GPa, which is a bulk modulus of 36.8 GPa. Each 1% of volume changes a by 0.12%, b by 0.28% and c by 0.59%.", "The r²SCAN+rVV10 gap changes by −8 meV when squeezed and by +8 meV when stretched, so dE/d ln V is 0.41 eV and dE/dP is −11.1 meV per GPa.", "The gap stays direct, so the least direct gap has nearly the same slope.", "A slope of under 1 eV in the volume is within the method's error, so even its sign is unsure.", "The remaining notes are on the crystal's structure and ground state.", "The crystal lies 15 meV per atom above another structure of this formula, one built by analogy with a form of Sr₂GeS₄, in space group P2_1/m."]}, "run_times": {"this_property": ["r²SCAN+rVV10 relaxation in a fixed cell, 8 runs (28 atoms, 48 k-points): from 26 s (3 steps) to 43 s (5 steps) on 16 vCPUs (AMD EPYC), summing to 4.6 min.", "r²SCAN+rVV10 single point with band energies, 3 runs (28 atoms, 18 k-points, bands at 33 k-points): 16 to 20 s each on 16 vCPUs (AMD EPYC), summing to 55 s.", "Together these used 89 vCPU-minutes."]}}